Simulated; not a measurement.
{"formula": "CrZrO4", "space_group": "P2/c", "property": "orbital make-up of the electronic states", "method": {"name": "r²SCAN+U (U = 1 eV on Cr), with Löwdin's projections of the states", "program": "our DFT code", "known_error": "In our tests on eleven compounds of Cr to Ni, VASP's U, which acts on other orbitals than our DFT code's, gave the d states 1 to 9 points more of the valence edge, in one made the lowest empty state another band's, and moved the d states' centre up by up to 0.4 eV and the anion's p down by up to 0.6 in the five where those were compared, while another choice of orbitals often changes a share by 10 to 60% of itself."}, "notes": ["Our DFT code projects the states on free atoms' orbitals, made orthogonal by Löwdin's method, and our own script averages over energy, so counts and shares are approximate.", "A shell's centre is the mean energy of the middle 80% of its filled states, over all its element's atoms, and its marks are the means around their 10% and 90% points. Its count includes its share of the bonds, so a formally empty shell has one too.", "What a shell has below the lowest energy that is counted, as in the 2s bands of N, O and F, is left out, so its count can be short.", "Energies are from the valence-band top, and states are counted down to −12 eV. A shell may have gaps between its marks, so its centre is a mean and needn't be a level. Weight in a distant band can pull a mark far out, and the centre too.", "The U lowers the filled states of the shell that it acts on and raises the empty ones, so these figures depend on its size.", "The shares of the highest filled and the lowest empty state are means over any states that are degenerate with them. Those within 0.3 eV can differ, since a flatter band nearby can outweigh that state.", "The rest of the states lies in shells that aren't named, such as most elements' outer s, or in no orbital, as between the atoms. Most metals' empty p shells aren't projected on, so their neighbours' counts and shares take in part of that weight.", "The remaining notes are on the crystal's structure and ground state.", "r²SCAN+U can choose the wrong magnetic order, or give one to a crystal that really has none."], "caution": "The crystal's structure or ground state is in some doubt; see the notes after the results.", "structure": {"cell": {"a": 4.8, "b": 5.145, "c": 5.019, "beta": 97.66}, "sites": [["Cr", "2e", 0, 0.1835, 0.25], ["Zr", "2f", 0.5, 0.7279, 0.25], ["O", "4g", 0.2431, 0.0571, 0.0174], ["O", "4g", 0.2556, 0.4227, 0.4031]], "relaxed_in": "r²SCAN+U (U = 1 eV on Cr)", "starting_structure": "a calculated one from the Alexandria database"}, "values": {"filled_shells": {"Cr 3d": {"electrons_per_atom": 3.9, "centre_eV": -3.59, "lower_mark_eV": -6.0, "upper_mark_eV": -0.6}, "Zr 4d": {"electrons_per_atom": 1.7, "centre_eV": -4.42, "lower_mark_eV": -6.2, "upper_mark_eV": -2.0}, "O 2p": {"electrons_per_atom": 4.9, "centre_eV": -3.64, "lower_mark_eV": -5.9, "upper_mark_eV": -1.5}}, "shares_within_0.3_eV_of_the_valence_band_top_percent": {"O 2p": 54, "Cr 3d": 41, "Zr 4d": 2, "the rest": 3}, "shares_within_0.3_eV_of_the_conduction_band_bottom_percent": {"Cr 3d": 63, "O 2p": 28, "Zr 4d": 5, "the rest": 5}, "shares_of_the_highest_filled_state_percent": {"O 2p": 55, "Cr 3d": 40, "Zr 4d": 2, "the rest": 3}, "shares_of_the_lowest_empty_state_percent": {"Cr 3d": 64, "O 2p": 27, "Zr 4d": 7, "the rest": 2}}, "ground_state": {"method": "r²SCAN+U", "program": "our DFT code", "energy_above_hull_meV_per_atom": 68, "magnetic_order": "antiferromagnetic"}, "notes_on_the_results": {"notes": ["The remaining notes are on the crystal's structure and ground state.", "The electrons with a U may settle in several states, and this is the lowest that a search found in this cell.", "In our tests on oxides of tetravalent or pentavalent Cr, so narrow a gap in r²SCAN with a U was typically a quarter of HSE06's. So it may be several times too narrow, though the only one that we could set against measurement was too wide."]}, "run_times": {"this_property": ["Our DFT code, r²SCAN+U single point with density of states (24 atoms, 108 k-points, 792-point k-mesh for the density of states, spin-polarised): 92 s on 16 vCPUs (Intel Xeon)."]}}